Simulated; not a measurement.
{"material": "amorphous As₂₂Sb₂₁Ge₂₀Te₃₇", "family": "selector and phase-change alloys", "design": {"base": "Te", "second": "As", "second_percent": 22, "third": "Ge", "third_percent": 20, "fourth": "Sb", "fourth_percent": 21}, "nominal_atomic_percent": {"As": 22.0, "Ge": 20.0, "Sb": 21.0, "Te": 37.0}, "method": "One cell of this glass, which learned potentials quenched from the melt and DFT then relaxed. One cell's values scatter about the glass's. The melts were cooled under a load, which was chosen to bring six trial glasses near their measured densities. So fast a quench leaves more disorder than a real glass has, and the composition may really crystallise or unmix. The cells were relaxed in r²SCAN+rVV10 at one k-point, without spin, first by VASP and then more tightly by our DFT code, which moved this cell's atoms by up to 0.04 Å. The density, the neighbours, the spectrum and HSE06's levels are our DFT code's, of the cells as it left them. The moduli, the formation energy and any dielectric constant are VASP's, of the cells as VASP had left them. A cell counts as relaxed if no force is over 0.15 eV/Å. A learned potential proposes how the ions follow a strain or a field, and directions in which it slides are pinned. That can leave one cell's modulus a fifth too high. The moduli are Voigt's averages, an upper bound. Neighbours are counted within 0.4 Å of the sum of their covalent radii but not across four-membered rings, and their means are over the atoms. The mean bond length averages each kind of bond's median. The formation energy is from the elements' crystals and molecules, whose runs had their own cutoff and k-meshes, with no correction. The electrons' responses are plain r²SCAN's. The spectrum is our DFT code's, of independent electrons on a 2×2×2 mesh, with the empty bands raised by HSE06's shift. Tauc's line is fitted where α is 100,000 to 400,000 per cm. The index is at 1550 nm, from that spectrum alone. The index leaves out the defects' absorption, below the Tauc gap or under 0.25 eV in r²SCAN. A nearly gapless cell's index can be a fifth from the others'. In plain r²SCAN this cell's gap is 0.53 eV at Γ, but 0.27 eV on the spectrum's mesh, so a gap at Γ overstates its band gap.", "check_against_measurements": {"summary": "Against measurements on chalcogenide films and glasses, this method's mean error, and its root-mean-square error in a change, were: density 3% low and 4% (32 cases, and 1 with no value); Young's modulus 14% low and 20% (32 cases); index 7% high and 11% (18 cases); dielectric constant κ 4% high and 24% (8 cases, and 2 with no value); Tauc gap 22% low and 29% (27 cases). Over amorphous materials of all sorts, they were 1% high and 2% for 50 bond lengths, and 1% high and 13% for 53 coordination numbers. Between like materials the Tauc gap did no better than predicting no change. There were too few cases to judge dielectric constant κ. No formation energy or thermal conductivity was compared. The check didn't have our DFT code's relaxation, spectra and levels, so the errors with those are untested.", "properties": {"density": {"bar": "met", "least_change_taken_as_resolved": "10%"}, "Young's modulus": {"bar": "missed, with an error in a change of 20%, against a bar of 13% and 44% for predicting no change", "least_change_taken_as_resolved": "22%"}, "refractive index": {"bar": "missed, with an error in a change of 11%, against a bar of 3.5% and 22% for predicting no change", "least_change_taken_as_resolved": "13%"}, "mean bond length": {"bar": "missed, with an error in a change of 2.7% among films, against a bar of 2% and 22% for predicting no change", "least_change_taken_as_resolved": "4%"}, "mean coordination number": {"bar": "missed, with an error in a change of 13% (15% among films), against a bar of 10% and 69% for predicting no change", "least_change_taken_as_resolved": "17%"}}, "failed": {"Tauc gap, between like materials": "an error in a change of 29%, against a bar of 9% and 24% for predicting no change"}}, "atoms_in_the_cell": {"As": 21, "Ge": 20, "Sb": 21, "Te": 36}, "density_g_per_cm3": 5.632, "youngs_modulus_gpa": null, "mean_coordination": 2.857, "mean_bond_length_angstrom": 2.678, "formation_energy_ev_per_atom": 0.065, "refractive_index": 4.999, "tauc_gap_ev": 0.487, "bulk_modulus_gpa": null, "shear_modulus_gpa": null, "hse06_gap_between_levels_at_gamma_ev": 0.757, "failures": ["It gave no response to a field. As VASP had left it, its gap in r²SCAN is under 0.25 eV on the spectrum's finer mesh, which is too narrow for a finite field, and its response is left out."], "structure_from_the_learned_potential": {"cubic_cell_side_angstrom": 14.442, "positions_angstrom": {"As": [[2.896, 6.364, 9.077], [14.188, 7.768, 6.128], [7.988, 7.928, 11.926], [7.779, 13.812, 2.068], [3.028, 8.432, 1.995], [4.556, 2.968, 7.329], [8.136, 2.424, 1.715], [7.556, 11.289, 1.885], [10.31, 5.358, 14.197], [11.398, 3.884, 12.389], [7.131, 13.708, 4.519], [5.113, 4.977, 3.461], [5.431, 3.845, 10.938], [2.206, 11.79, 0.031], [13.745, 4.1, 1.145], [1.264, 9.565, 0.592], [7.5, 1.062, 8.442], [0.902, 11.57, 5.383], [2.994, 3.868, 9.03], [13.369, 10.356, 9.162], [5.984, 14.327, 9.95]], "Ge": [[11.753, 5.489, 1.889], [13.503, 4.8, 13.254], [12.744, 9.199, 4.746], [13.476, 7.268, 13.217], [6.863, 10.143, 12.281], [3.955, 14.01, 2.563], [0.836, 3.123, 7.953], [1.454, 9.496, 6.541], [3.724, 0.999, 9.726], [11.557, 8.61, 12.479], [4.374, 4.889, 5.808], [13.43, 4.615, 6.946], [4.495, 6.823, 7.271], [6.213, 11.479, 3.95], [12.812, 8.2, 8.07], [0.013, 10.342, 3.305], [0.309, 13.085, 0.962], [12.403, 1.031, 8.072], [6.688, 3.113, 3.572], [5.846, 12.165, 8.786]], "Sb": [[5.07, 6.547, 10.737], [5.323, 7.988, 0.649], [10.329, 2.979, 3.382], [2.057, 13.686, 8.41], [10.13, 11.621, 14.012], [3.233, 5.646, 13.457], [5.554, 10.84, 0.129], [7.782, 0.036, 12.298], [9.209, 9.44, 3.402], [1.675, 6.166, 1.377], [1.293, 12.582, 12.015], [13.006, 0.514, 5.426], [1.715, 1.994, 14.009], [7.719, 4.695, 0.33], [9.419, 1.31, 10.292], [6.816, 3.68, 8.591], [9.598, 8.023, 14.178], [13.407, 12.15, 7.107], [7.175, 9.607, 5.623], [10.924, 5.312, 10.128], [2.804, 3.9, 2.772]], "Te": [[4.109, 12.445, 6.911], [10.962, 13.636, 9.197], [1.276, 8.439, 12.568], [13.838, 14.377, 13.272], [13.315, 3.213, 4.629], [4.857, 10.501, 10.612], [4.396, 3.252, 0.07], [5.617, 14.323, 0.579], [7.058, 7.586, 2.951], [3.292, 0.175, 12.316], [10.351, 7.476, 7.373], [8.217, 3.943, 5.447], [10.27, 0.395, 4.565], [1.238, 4.112, 11.904], [3.718, 11.462, 3.181], [10.185, 14.409, 14.031], [1.473, 9.855, 9.126], [12.231, 1.954, 1.17], [10.919, 7.185, 4.597], [11.145, 3.38, 7.904], [5.138, 0.99, 4.533], [8.707, 11.866, 11.46], [12.557, 10.991, 12.76], [13.531, 6.358, 9.837], [1.502, 0.551, 2.378], [7.837, 3.786, 12.044], [1.874, 5.14, 5.266], [8.091, 11.482, 7.658], [9.95, 8.766, 10.343], [3.826, 8.794, 5.732], [12.742, 7.924, 1.256], [6.732, 7.276, 8.494], [12.804, 12.242, 2.425], [11.169, 11.052, 5.838], [14.259, 1.543, 9.865], [1.665, 1.171, 6.365]]}}, "structure_relaxed_by_dft": {"cubic_cell_side_angstrom": 14.423, "positions_angstrom": {"As": [[2.962, 6.281, 9.094], [14.078, 7.733, 5.958], [7.876, 8.004, 12.274], [7.861, 13.658, 1.945], [2.838, 8.404, 2.158], [4.641, 2.997, 7.234], [8.193, 2.555, 1.684], [7.46, 11.171, 1.813], [10.213, 5.679, 14.014], [11.713, 3.276, 12.142], [7.185, 13.71, 4.38], [5.054, 5.005, 3.447], [5.47, 3.69, 10.989], [2.157, 11.738, 0.134], [13.674, 4.129, 1.113], [1.185, 9.481, 0.597], [7.448, 0.99, 8.302], [0.794, 11.517, 5.266], [3.102, 3.762, 8.988], [13.235, 10.253, 9.06], [6.03, 14.286, 9.956]], "Ge": [[11.599, 5.548, 1.729], [13.39, 4.619, 13.147], [12.586, 9.212, 4.686], [13.355, 7.165, 13.077], [6.768, 10.24, 12.384], [3.857, 14.036, 2.379], [0.988, 3.055, 7.857], [1.382, 9.438, 6.434], [3.78, 0.98, 9.764], [11.461, 8.7, 12.519], [4.496, 4.997, 5.842], [13.629, 4.611, 6.932], [4.562, 6.905, 7.361], [6.193, 11.458, 3.957], [12.756, 8.074, 7.982], [14.25, 10.383, 3.196], [0.158, 13.073, 0.846], [12.438, 1.096, 8.006], [6.68, 3.178, 3.512], [5.847, 12.107, 8.829]], "Sb": [[5.073, 6.401, 10.803], [5.127, 7.968, 0.81], [10.346, 3.039, 3.401], [2.107, 13.672, 8.386], [10.401, 11.937, 14.239], [3.137, 5.681, 13.594], [5.365, 10.808, 0.179], [7.875, 0.255, 12.282], [9.092, 9.426, 3.402], [1.536, 6.064, 1.56], [1.376, 12.341, 12.055], [13.049, 0.571, 5.383], [1.784, 1.923, 13.807], [7.766, 4.819, 0.301], [9.412, 1.313, 10.079], [6.855, 3.599, 8.61], [9.671, 8.305, 0.026], [13.295, 12.075, 7.054], [7.167, 9.609, 5.702], [11.059, 4.988, 10.238], [2.729, 3.854, 2.967]], "Te": [[4.243, 12.548, 6.883], [11.0, 13.637, 9.118], [1.318, 8.255, 12.595], [13.83, 14.25, 13.007], [13.475, 3.262, 4.629], [4.729, 10.575, 10.714], [4.296, 3.189, 0.229], [5.748, 14.219, 0.466], [6.999, 7.537, 2.961], [3.367, 0.0, 12.301], [10.299, 7.4, 7.365], [8.161, 4.031, 5.421], [10.22, 0.594, 4.8], [1.313, 4.196, 11.909], [3.671, 11.56, 3.283], [10.328, 0.314, 13.87], [1.361, 9.828, 9.008], [12.562, 1.796, 1.48], [10.781, 7.149, 4.51], [11.206, 3.431, 7.778], [5.171, 0.941, 4.388], [8.673, 11.934, 11.743], [12.584, 11.072, 12.615], [13.534, 6.364, 9.851], [1.302, 0.572, 2.265], [7.911, 3.745, 12.069], [1.946, 5.317, 5.397], [8.11, 11.433, 7.692], [9.74, 8.579, 10.517], [3.843, 8.85, 5.786], [12.784, 7.899, 1.178], [6.765, 7.316, 8.675], [12.589, 12.364, 2.387], [11.048, 11.134, 5.687], [14.334, 1.525, 9.765], [1.749, 1.074, 6.256]]}}, "structure_as_vasp_had_left_it": {"cubic_cell_side_angstrom": 14.433, "positions_angstrom": {"As": [[2.962, 6.285, 9.114], [14.087, 7.728, 5.953], [7.88, 8.006, 12.288], [7.87, 13.672, 1.944], [2.827, 8.422, 2.179], [4.644, 2.99, 7.244], [8.201, 2.567, 1.694], [7.47, 11.179, 1.811], [10.216, 5.698, 14.03], [11.725, 3.273, 12.144], [7.196, 13.724, 4.383], [5.058, 5.02, 3.458], [5.471, 3.679, 11.007], [2.165, 11.756, 0.137], [13.684, 4.149, 1.116], [1.18, 9.499, 0.603], [7.459, 0.983, 8.313], [0.793, 11.523, 5.261], [3.104, 3.761, 9.002], [13.225, 10.253, 9.058], [6.041, 14.285, 9.969]], "Ge": [[11.609, 5.579, 1.732], [13.394, 4.632, 13.152], [12.591, 9.203, 4.674], [13.37, 7.18, 13.058], [6.766, 10.243, 12.392], [3.861, 14.047, 2.382], [0.988, 3.058, 7.862], [1.379, 9.44, 6.435], [3.79, 0.981, 9.768], [11.472, 8.719, 12.512], [4.498, 4.999, 5.856], [13.637, 4.614, 6.93], [4.567, 6.906, 7.379], [6.202, 11.467, 3.961], [12.755, 8.07, 7.976], [14.254, 10.392, 3.186], [0.158, 13.09, 0.846], [12.447, 1.091, 8.016], [6.692, 3.194, 3.526], [5.856, 12.105, 8.834]], "Sb": [[5.078, 6.395, 10.825], [5.11, 7.973, 0.816], [10.365, 3.054, 3.405], [2.104, 13.676, 8.401], [10.416, 11.943, 14.26], [3.145, 5.698, 13.606], [5.36, 10.821, 0.179], [7.877, 0.25, 12.292], [9.101, 9.427, 3.39], [1.532, 6.072, 1.569], [1.377, 12.351, 12.061], [13.064, 0.557, 5.392], [1.788, 1.929, 13.82], [7.763, 4.827, 0.298], [9.429, 1.312, 10.092], [6.864, 3.599, 8.622], [9.681, 8.326, 0.021], [13.292, 12.078, 7.046], [7.17, 9.6, 5.697], [11.057, 4.992, 10.241], [2.735, 3.854, 2.97]], "Te": [[4.256, 12.575, 6.887], [11.007, 13.634, 9.119], [1.338, 8.264, 12.602], [13.838, 14.269, 13.013], [13.496, 3.253, 4.628], [4.724, 10.569, 10.715], [4.304, 3.196, 0.242], [5.751, 14.228, 0.46], [7.005, 7.533, 2.954], [3.375, 0.003, 12.316], [10.299, 7.386, 7.358], [8.169, 4.044, 5.445], [10.226, 0.606, 4.806], [1.317, 4.2, 11.922], [3.672, 11.567, 3.287], [10.327, 0.315, 13.9], [1.345, 9.83, 9.014], [12.56, 1.814, 1.47], [10.798, 7.124, 4.492], [11.205, 3.424, 7.783], [5.178, 0.948, 4.39], [8.681, 11.933, 11.753], [12.595, 11.099, 12.605], [13.543, 6.362, 9.85], [1.302, 0.576, 2.274], [7.926, 3.741, 12.072], [1.945, 5.327, 5.41], [8.12, 11.426, 7.692], [9.74, 8.572, 10.517], [3.858, 8.872, 5.816], [12.804, 7.923, 1.159], [6.78, 7.299, 8.69], [12.588, 12.381, 2.385], [11.043, 11.13, 5.672], [14.345, 1.525, 9.778], [1.748, 1.068, 6.262]]}}, "notes_on_the_results": {"why_null": "Values of youngs_modulus_gpa, bulk_modulus_gpa and shear_modulus_gpa that aren't known to be sound are left out."}, "run_times": ["melt and quench on a learned NEP in LAMMPS, and an anneal on PET-MAD-S 1.6, 6 runs (98 to 102 atoms): 815 to 1,199 s each on 4 vCPUs (AMD EPYC).", "r²SCAN+rVV10 relaxation in our DFT code, 6 runs (98 to 102 atoms): 92 to 205 s each on 8 vCPUs (AMD EPYC, Intel Xeon).", "r²SCAN optical spectrum and HSE06 levels in our DFT code, 6 runs (98 to 102 atoms): 154 to 286 s each on 16 vCPUs (AMD EPYC, Intel Xeon)."]}